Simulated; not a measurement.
{"formula": "C16H20N10O8Zn", "space_group": "P-1", "property": "orbital make-up of the electronic states", "method": {"name": "r²SCAN+rVV10, with Löwdin's projections of the states", "program": "our DFT code", "known_error": "In our tests on 61 crystals, our DFT code and VASP agreed within 0.05 eV on a centre and 1 point on a share nine times in ten, but another choice of orbitals often changes a share by 10 to 60% of itself, and typically moves a centre by 0.1 eV, or by 0.3 for an early metal's d and 0.7 for a metal's p."}, "notes": ["Our DFT code projects the states on free atoms' orbitals, made orthogonal by Löwdin's method, and our own script averages over energy, so counts and shares are approximate.", "A shell's centre is the mean energy of the middle 80% of its filled states, over all its element's atoms, and its marks are the means around their 10% and 90% points. Its count includes its share of the bonds, so a formally empty shell has one too.", "In our tests against measurement (in arXiv:1505.05245 and arXiv:2007.11150), r²SCAN put the d states of Zn and Cd 1.6 to 3.2 eV too high.", "Energies are from the valence-band top, and states are counted down to −12 eV, or −17 for Zn 3d. A shell may have gaps between its marks, so its centre is a mean and needn't be a level. Weight in a distant band can pull a mark far out, and the centre too.", "The shares of the highest filled and the lowest empty state are means over any states that are degenerate with them. Those within 0.3 eV can differ, since a flatter band nearby can outweigh that state.", "The rest of the states lies in shells that aren't named, such as most elements' outer s, or in no orbital, as between the atoms. Most metals' empty p shells aren't projected on, so their neighbours' counts and shares take in part of that weight.", "The remaining notes are on the crystal's structure and ground state.", "The gap in r²SCAN+rVV10 is typically 20 to 30% too narrow, by our tests."], "caution": "Some of these results are doubtful; see the notes after them.", "values": {"filled_shells": {"Zn 3d": {"electrons_per_atom": 10.0, "centre_eV": -3.59, "lower_mark_eV": -5.0, "upper_mark_eV": -1.5}, "C 2p": {"electrons_per_atom": 2.6, "centre_eV": -5.13, "lower_mark_eV": -9.8, "upper_mark_eV": -1.1}, "O 2p": {"electrons_per_atom": 4.9, "centre_eV": -3.2, "lower_mark_eV": -7.3, "upper_mark_eV": -0.6}, "N 2p": {"electrons_per_atom": 3.3, "centre_eV": -4.46, "lower_mark_eV": -10.4, "upper_mark_eV": -1.2}, "H 1s": {"electrons_per_atom": 0.6, "centre_eV": -5.89, "lower_mark_eV": -9.1, "upper_mark_eV": -3.1}}, "shares_within_0.3_eV_of_the_valence_band_top_percent": {"O 2p": 34, "N 2p": 24, "C 2p": 20, "Zn 3d": 14, "H 1s": 2, "the rest": 6}, "shares_within_0.3_eV_of_the_conduction_band_bottom_percent": {"C 2p": 69, "N 2p": 27, "the rest": 4}, "shares_of_the_highest_filled_state_percent": {"N 2p": 29, "C 2p": 26, "O 2p": 25, "Zn 3d": 12, "H 1s": 2, "the rest": 6}, "shares_of_the_lowest_empty_state_percent": {"C 2p": 67, "N 2p": 29, "the rest": 3}}, "structure": {"cell": {"a": 6.883, "b": 9.172, "c": 10.194, "alpha": 66.81, "beta": 76.25, "gamma": 81.66}, "sites": [["Zn", "1a", 0, 0, 0], ["C", "2i", 0.1013, 0.8079, 0.8007], ["C", "2i", 0.1643, 0.0715, 0.6736], ["C", "2i", 0.1655, 0.7733, 0.6759], ["C", "2i", 0.1815, 0.664, 0.1529], ["C", "2i", 0.232, 0.0476, 0.543], ["C", "2i", 0.2331, 0.8943, 0.545], ["C", "2i", 0.2966, 0.1809, 0.4088], ["C", "2i", 0.3786, 0.5752, 0.1935], ["O", "2i", 0.0347, 0.5896, 0.1709], ["O", "2i", 0.194, 0.8137, 0.0996], ["O", "2i", 0.2187, 0.1602, 0.9447], ["O", "2i", 0.4484, 0.8961, 0.216], ["N", "2i", 0.1014, 0.9544, 0.7997], ["N", "2i", 0.2932, 0.3302, 0.3999], ["N", "2i", 0.3639, 0.4055, 0.2599], ["N", "2i", 0.3667, 0.1701, 0.277], ["N", "2i", 0.408, 0.3135, 0.1836], ["H", "2i", 0.0466, 0.7161, 0.9047], ["H", "2i", 0.1609, 0.1889, 0.6764], ["H", "2i", 0.1584, 0.6531, 0.6829], ["H", "2i", 0.1571, 0.2635, 0.8904], ["H", "2i", 0.2856, 0.8712, 0.4455], ["H", "2i", 0.3443, 0.1374, 0.8812], ["H", "2i", 0.3496, 0.8858, 0.1651], ["H", "2i", 0.423, 1.0022, 0.2208], ["H", "2i", 0.4229, 0.6151, 0.269], ["H", "2i", 0.4934, 0.6021, 0.0941]], "relaxed_in": "r²SCAN+rVV10", "starting_structure": "a measured one from the Crystallography Open Database"}, "ground_state": {"method": "r²SCAN+rVV10", "program": "our DFT code", "energy_above_hull_meV_per_atom": 223, "magnetic_order": "none"}, "notes_on_the_results": {"notes": ["What a shell has below the lowest energy that is counted, as in the 2s bands of N, O and F, is left out, so its count can be short. That limit may run through a band here, so the marks and centres of N 2p may depend on it.", "The remaining notes are on the crystal's structure and ground state.", "Its volume ends 6% smaller than in the measured structure from which it began. The calculation leaves out thermal and zero-point expansion."]}, "run_times": {"this_property": ["Our DFT code, r²SCAN+rVV10 single point with density of states (55 atoms, 36 k-points, 378-point k-mesh for the density of states): 96 s on 16 vCPUs (AMD EPYC)."]}}